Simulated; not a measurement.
{"formula": "Rb3K3SrI8", "space_group": "R-3m", "property": "refractive index and optical absorption", "method": {"name": "r²SCAN+rVV10 by independent particles, moved to HSE06's gap, without excitons, local fields, phonons or spin–orbit coupling", "program": "dft", "known_error": "In our tests on 54 crystals with direct gaps over 1.2 eV, it missed the refractive index measured below the gap by 3% on average, while Abbe numbers were about a quarter too high, and absorption near the edge was often only half the measured."}, "notes": ["The onsets rest on HSE06's gap, which is too narrow in such halides, and leave out excitons, which lower a real edge and so take back part of that error. In our tests on five, that gap lay from 1.5 eV under the measured edge of absorption to 0.3 above it.", "The remaining notes are on the crystal's structure and ground state.", "The gap of a halide in r²SCAN+rVV10 is typically 25 to 35% too narrow, by our tests.", "With spin–orbit coupling a gap in r²SCAN+rVV10 is usually too narrow, so it needn't be nearer the real one than the gap without."], "caution": "Some of these results are doubtful; see the notes after them.", "structure": {"cell": {"a": 9.978, "c": 25.168}, "sites": [["Rb", "9d", 0.5, 0, 0.5], ["K", "9e", 0.5, 0, 0], ["Sr", "3a", 0, 0, 0], ["I", "6c", 0, 0, 0.2542], ["I", "18h", 0.1568, 0.8432, 0.0746]], "relaxed_in": "r²SCAN+rVV10", "starting_structure": "a calculated one from the Alexandria database"}, "values": {"refractive_index_at_long_wavelengths": 1.71, "electronic_permittivity": 2.92, "refractive_index_at_589_nm": 1.75, "birefringence_at_long_wavelengths": 0.002, "birefringence_at_589_nm": 0.003, "abbe_number": 27, "onset_of_direct_absorption_at_1_per_μm_eV": 5.08, "onset_above_band_gap_eV": 0.02, "onset_of_direct_absorption_at_10_per_μm_eV": 5.78, "direct_absorption_at_589_nm_per_μm": 0, "efficiency_of_an_ideal_solar_cell_0.5_μm_thick_by_direct_absorption_percent": 0.0}, "ground_state": {"method": "r²SCAN+rVV10", "program": "dft", "energy_above_hull_meV_per_atom": 13, "magnetic_order": "none"}, "notes_on_the_results": {"notes": ["Every transition is moved up by 0.47 eV, which makes the least direct gap 5.06 eV, as in HSE06. That is also its band gap.", "The transition across r²SCAN+rVV10's least direct gap, at Γ, is allowed: its Kane energy 2|p|²/m is 5.25 eV, as a mean over polarisations (7.9 across c and 0.00 along c). That is summed over the 2 transitions within about 0.03 eV of the lowest. Another strong transition lies only 0.04 eV higher, and isn't counted.", "The polarisations' onsets lie close together: their spread, from where one reaches 1 per μm to where all do, is 0.04 eV.", "Up to 12 eV, the mean ε₂, smoothed by 0.1 eV, has peaks of 5.1 at 7.1 eV, 4.1 at 8.3 eV and 5.0 at 8.9 eV.", "Spin–orbit coupling, which is left out, narrows the least direct gap by 0.35 eV, and may move the onsets by as much."]}, "run_times": {"this_property": ["HSE06 single point (15 atoms, 2×2×2 k-mesh): 15 s on 16 vCPUs (Intel Xeon).", "r²SCAN+rVV10 single point with independent-particle optics (15 atoms, 3×3×3 k-mesh, 222 bands, k·p interpolation between the k-points): 2.3 min on 4 vCPUs (Intel Xeon).", "r²SCAN+rVV10 single point with independent-particle optics (15 atoms, 3×3×3 k-mesh, 1 k-point for the optics, 65 empty bands): 87 s on 4 vCPUs (Intel Xeon).", "Together these used 19 vCPU-minutes."]}}